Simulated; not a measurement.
{"formula": "AgMoCl6", "space_group": "R-3", "property": "relaxed structure and formation energy", "method": {"name": "r²SCAN+U+rVV10 (U = 2.7 eV on Mo)", "program": "dft", "known_error": "On oxides and halides with a U in our tests, it missed measured formation enthalpies by 0.03 eV per atom and volumes by 2% on average. Its competing phases and elements may have used any of our builds. Put on one zero, their energies agreed within 0.13 meV per atom in nine of ten, but about one magnetic run in fifty ended in another state."}, "notes": ["A learned potential took the relaxation's first steps, and DFT finished it. No distortion of lower symmetry was looked for, except any that an order of spins or orbitals brings, so the crystal may be unstable against one.", "The hull is built from a list of measured and predicted phases of these elements, in the same method. Most of those were relaxed by a learned potential and then loosely by DFT, which in a few left the potential's cell as it was.", "The energies of the metals with a U, and of O₂, F₂ and Cl₂, each have a shift that is fitted to measured formation enthalpies.", "The states at the Fermi level are averaged over about 0.1 eV.", "The formation energy is relative to fcc Ag, Mo's fitted energy and Cl₂'s fitted energy.", "r²SCAN+U+rVV10 can choose the wrong magnetic order, or give one to a crystal that really has none."], "caution": "Some of these results are doubtful; see the notes after them.", "structure": {"cell": {"a": 6.105, "c": 16.98}, "sites": [["Ag", "3a", 0, 0, 0], ["Mo", "3b", 0, 0, 0.5], ["Cl", "18f", 0.0225, 0.3275, 0.4202]], "relaxed_in": "r²SCAN+U+rVV10 (U = 2.7 eV on Mo)", "before_relaxation": {"source": "a calculated one from the Alexandria database", "space_group": "R-3", "cell": {"a": 6.334, "c": 17.295}, "sites": [["Ag", "3a", 0, 0, 0], ["Mo", "3b", 0, 0, 0.5], ["Cl", "18f", 0.0129, 0.3107, 0.422]]}}, "values": {"formation_energy_eV_per_atom": -0.83, "energy_above_hull_meV_per_atom": 21, "band_gap_eV": 0.0, "states_at_fermi_level_per_eV_per_atom": 0.36, "unenhanced_sommerfeld_coefficient_mJ_per_K2_per_mol_of_atoms": 0.84, "density_g_per_cm3": 3.79, "volume_Å3_per_atom": 22.84, "magnetic_order": "ferromagnetic", "kind_of_order_is_decided_in_this_method": true, "net_moment_μB_per_formula_unit": 1.0, "dimensions_of_bonding": 3, "is_polar": false, "nearest_neighbours_Å": {"Mo–Cl": 2.36, "Ag–Cl": 2.64}, "neighbours": {"Ag": "6 Cl at 2.64 Å [AgCl₆ octahedron]", "Mo": "6 Cl at 2.36 Å [MoCl₆ octahedron]", "Cl": "1 Mo at 2.36 Å and 1 Ag at 2.64 Å (Mo–Cl–Ag 129°)"}, "lowest_mixture_of_other_formulas": [{"formula": "MoCl5", "space_group": "P-1", "share_of_atoms": 0.5, "formation_energy_eV_per_atom": -0.9, "structure_is_from": "the Materials Project"}, {"formula": "Ag3Cl5", "space_group": "C2/m", "share_of_atoms": 0.333, "formation_energy_eV_per_atom": -0.551, "structure_is_by_analogy": true}, {"formula": "MoCl3", "space_group": "C2/m", "share_of_atoms": 0.167, "formation_energy_eV_per_atom": -1.308, "structure_is_from": "the Materials Project"}], "energy_above_that_mixture_meV_per_atom": 21}, "notes_on_the_results": {"notes": ["Through its 6 Cl, Ag shares corners with 6 Mo. Through its 6 Cl, Mo shares corners with 6 Ag.", "Another structure of this formula, one built by analogy with a form of NaMoCl₆, in space group P-1, lies 9 meV per atom below the crystal. That structure has a formation energy of −0.839 eV per atom and 24.4 Å³ per atom, and is listed with 16 atoms in its primitive cell. On its own mesh of k-points, that structure's gap is zero in r²SCAN+U+rVV10 (a full calculation may find another magnetic order, and a gap that differs by about 1 eV).", "Occupations of the d shells' natural orbitals, out of 1 for each spin, with U = 2.7 eV on Mo: Mo, majority 0.86 × 2, 0.45 × 2, 0.39 and minority 0.40 × 2, 0.24, 0.19 × 2.", "The electrons with a U may settle in several states, and this is the lowest that a search found in this cell.", "The crystal comes out as a metal with its U, which suits insulators: a U favours moments, and an order of charges or orbitals that would open a gap can be missed."]}, "run_times": {"relaxation_and_ground_state": ["The learned potential PET-MAD, first guess at the structure, which DFT may not use (8 atoms): 13 s on 4 vCPUs (Intel Xeon).", "r²SCAN+U+rVV10 single point, 11 runs (8 atoms): from 9 s (3×3×3 k-mesh, spin-polarised, light settings) to 36 s (4×4×4 k-mesh, spin-polarised) on 4 vCPUs (Intel Xeon), summing to 3.6 min.", "r²SCAN+U+rVV10 single point, 9 runs (spin-polarised): from 8 s (8 atoms, 144 k-points, light settings) to 4.6 min (16 atoms, 256 k-points) on 16 vCPUs (Intel Xeon), summing to 7.5 min.", "r²SCAN+U+rVV10 search for the lowest filling of the orbitals, 2 runs (8 atoms, spin-polarised, light settings): 62 s (3×3×3 k-mesh) and 3.3 min (16 k-points) on 4 vCPUs (Intel Xeon).", "r²SCAN+U+rVV10 relaxation, 8 runs (spin-polarised): from 23 s (8 atoms, 6×6×6 k-mesh, 2 steps) to 29 min (32 atoms, 60 k-points, 16 steps) on 16 vCPUs (Intel Xeon), summing to 49 min.", "r²SCAN+U+rVV10 single point with band energies, 2 runs (8 atoms, 8×8×8 k-mesh, spin-polarised): 34 s (bands at 654 k-points) and 2.1 min (bands at 79 k-points) on 16 vCPUs (Intel Xeon).", "Together these used 16 vCPU-hours."]}}